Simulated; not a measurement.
{"formula": "Tl2OsBr6", "space_group": "I4/mmm", "property": "Mössbauer parameters", "of": {"nucleus": "189Os"}, "method": {"name": "r²SCAN+rVV10", "program": "dft", "known_error": "These runs use the DFT code's usual PAW data, as the ground state did."}, "notes": ["The parameters are for atoms at rest. Velocities are for the γ ray of 36.2 keV. The coupling is eQVzz, for the ground level's tabulated quadrupole moment Q of +860 mb (Stone, IAEA, INDC(NDS)-0833, 2021).", "The hyperfine field rests on the calculated magnetic order, leaves out its orbital and dipolar parts, which can be as large, and isn't given as a value. It has hardly been tested at this nucleus, and may be several times off.", "The isomer shift is against a source of ¹⁸⁹Ir, from the density at the nucleus by a straight line that is fitted to the measured shifts of 5 sites. So few sites, none of them in an alloy, make the known error itself unsure, and three of them are complex ions, which we calculated in salts of our own choice. We haven't compared this nucleus's calculated couplings with measured ones.", "Spin–orbit coupling is left out, which can move the gradients at and beside Tl and Os. In our tests it moved some heavy elements' by next to nothing, and Bi's in Bi₂Se₃ by over half.", "The gradients are those of the magnetic state, whose order, uneven filling of the orbitals or slight distortion can give a site a gradient or an asymmetry that the structure's symmetry forbids.", "The gradient at Os depends on how its open d shell is filled, which spin–orbit coupling, left out here, can change. In our tests on four salts of Fe with nearly degenerate d orbitals, the splittings were mostly 1.6 to 3 times too large.", "The remaining notes are on the crystal's structure and ground state.", "Without a U, the gap in r²SCAN+rVV10 of a compound with moments on an open d shell can be several times too narrow.", "With spin–orbit coupling a gap in r²SCAN+rVV10 is usually too narrow, so it needn't be nearer the real one than the gap without.", "The magnetic orders were compared without spin–orbit coupling, which is strong on Os, and can change which is lowest.", "r²SCAN+rVV10 can choose the wrong magnetic order, or give one to a crystal that really has none."], "caution": "The crystal's structure or ground state is in some doubt; see the notes after the results.", "values": {"sites": {"Os": {"isomer_shift_mm_per_s": 0.97, "quadrupole_coupling_mm_per_s": 23.38, "Vzz_1e21_V_per_m2": 32.8, "asymmetry": 0, "Vzz_axis": "along c (towards a neighbouring Br)", "contact_hyperfine_field_T": null}}}, "structure": {"cell": {"a": 7.388, "c": 9.66}, "sites": [["Tl", "4d", 0, 0.5, 0.25], ["Os", "2a", 0, 0, 0], ["Br", "4e", 0, 0, 0.2535], ["Br", "8h", 0.239, 0.239, 0]], "relaxed_in": "r²SCAN+rVV10", "starting_structure": "a calculated one, made by putting other elements into a structure from the Materials Project or the Crystallography Open Database and relaxing it with the learned potential PET-OMat"}, "ground_state": {"method": "r²SCAN+rVV10", "program": "dft", "energy_above_hull_meV_per_atom": 0, "magnetic_order": "antiferromagnetic", "kind_of_order_is_decided_in_this_method": false}, "notes_on_the_results": {"notes": ["At Os the calculation gives a contact hyperfine field of size 42.9 T.", "By Löwdin's projections in the DFT code, Os's d orbitals hold 6.54 electrons, and dxy + dx²−y² − (dxz + dyz)/2 − dz² is +0.62, with z along the axis of Vzz. These counts move charge from anions to cations, so they compare only between sites with like neighbours, and to about 0.03 electron. A positive imbalance makes Vzz more positive, but uneven p orbitals, which aren't counted, often outweigh it.", "The remaining notes are on the crystal's structure and ground state.", "The crystal's relaxation began in space group Fm-3m with 9 atoms in the primitive cell, and didn't keep that symmetry.", "The magnetic order is undecided, since the states that were compared may fill their orbitals differently.", "Against the structure on which the magnetic orders were first compared, the lowest one's relaxation strains the crystal by up to 4.9% and shifts atoms by up to 0.10 Å."]}, "run_times": {"this_property": ["r²SCAN+rVV10 single point with electric field gradients (18 atoms, 72 k-points, spin-polarised): 96 s on 4 vCPUs (Intel Xeon).", "r²SCAN+rVV10 single point (18 atoms, 72 k-points, spin-polarised): 12 s on 16 vCPUs (AMD EPYC).", "Together these used 9.6 vCPU-minutes."]}}